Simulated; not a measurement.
{"formula": "Pb4SiO4Br4", "space_group": "P2_1/c", "property": "Bader charges", "method": {"name": "r²SCAN, with Bader's analysis of the density", "program": "our DFT code", "known_error": "In our tests on over 100 crystals, our DFT code's and VASP's mean charges of an element differed by 0.01 e in the median, and by about 0.3 e at most, in perchlorates, where our DFT code's match a calculation with all the electrons."}, "notes": ["A Bader charge is not an oxidation state: in a salt it's usually smaller, and in an alloy it also counts how the atoms share the space.", "Our own script averages the atoms' charges, and gives any maximum of the density on a bond between two like atoms of a non-metal or metalloid to those atoms.", "The values leave out spin–orbit coupling.", "The remaining notes are on the crystal's structure and ground state.", "The gap in r²SCAN is typically 20 to 30% too narrow, by our tests.", "With spin–orbit coupling a gap in r²SCAN is usually too narrow, so it needn't be nearer the real one than the gap without."], "caution": "The crystal's structure or ground state is in some doubt; see the notes after the results.", "structure": {"cell": {"a": 9.084, "b": 16.355, "c": 8.449, "beta": 92.17}, "sites": [["Pb", "4e", 0.0596, 0.2021, 0.0119], ["Pb", "4e", 0.1494, 0.0341, 0.3565], ["Pb", "4e", 0.3314, 0.5179, 0.3026], ["Pb", "4e", 0.3803, 0.743, 0.9221], ["Si", "4e", 0.1304, 0.6501, 0.1418], ["O", "4e", 0.0231, 0.1724, 0.2746], ["O", "4e", 0.122, 0.5518, 0.1004], ["O", "4e", 0.1446, 0.709, 0.9875], ["O", "4e", 0.2785, 0.6588, 0.2577], ["Br", "2a", 0, 0, 0], ["Br", "2d", 0.5, 0, 0.5], ["Br", "4e", 0.2226, 0.1522, 0.6337], ["Br", "4e", 0.3144, 0.6225, 0.6599], ["Br", "4e", 0.3726, 0.1123, 0.1169]], "relaxed_in": "r²SCAN", "starting_structure": "a measured one from the Crystallography Open Database"}, "values": {"mean_charges_e": {"Pb": 1.35, "Si": 3.29, "O": -1.52, "Br": -0.66}, "mean_basin_volumes_Å3": {"Pb": 25.0, "Si": 2.9, "O": 15.8, "Br": 36.3}}, "ground_state": {"method": "r²SCAN", "program": "our DFT code", "energy_above_hull_meV_per_atom": 0, "magnetic_order": "none"}, "notes_on_the_results": {"notes": ["The remaining notes are on the crystal's structure and ground state.", "The ground state's band edges weren't searched for again with spin–orbit coupling, so its gap with that may be too wide."]}, "run_times": {"this_property": ["Our DFT code, r²SCAN single point with Bader charges (52 atoms, 36 k-points): 78 s on 16 vCPUs (AMD EPYC)."]}}